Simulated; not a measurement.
{"formula": "Co2InSnO6", "space_group": "R3", "property": "band gap", "method": {"name": "HSE06, without phonons or spin–orbit coupling, but for the values that name the coupling", "program": "dft", "known_error": "In our tests on 44 magnetic insulators of 3d metals, HSE06 missed the measured gap, mostly an edge of absorption, by 0.7 eV on average, and was usually too wide."}, "notes": ["The least direct gap is taken within one spin.", "HSE06's band edges were sought on its k-mesh, at points where the ground state's bands lie at or near their edges, and where its own levels pointed to a narrower gap. So a place that symmetry doesn't fix is usually taken from those bands, and is only rough.", "Excitations within a partly filled d shell can absorb light far below this gap.", "That is with the moments along c, and is only an estimate, since a magnet's band edges may be other states in the two methods.", "Coordinates of k are in the reciprocal axes of the conventional cell.", "The remaining notes are on the crystal's structure and ground state.", "r²SCAN+U can choose the wrong magnetic order, or give one to a crystal that really has none."], "values": {"band_gap_eV": 3.21, "gap_type": "between opposite spins", "valence_top_at": "near k = (0.39, 0.03, 1.33)", "conduction_bottom_at": "Γ", "least_direct_gap_eV": 3.45, "least_direct_gap_at": "Γ", "band_gap_with_spin_orbit_eV": 3.21, "sizes_of_the_largest_moments_within_atomic_spheres_μB": {"Co": 2.58}}, "structure": {"cell": {"a": 5.193, "c": 14.027}, "sites": [["Co", "3a", 0, 0, 0], ["Co", "3a", 0, 0, 0.4822], ["In", "3a", 0, 0, 0.2063], ["Sn", "3a", 0, 0, 0.6926], ["O", "9b", 0.0038, 0.2955, 0.0868], ["O", "9b", 0.0077, 0.6273, 0.2619]], "relaxed_in": "r²SCAN+U (U = 2.3 eV on Co)", "starting_structure": "a calculated one from the Alexandria database"}, "ground_state": {"method": "r²SCAN+U", "program": "dft", "energy_above_hull_meV_per_atom": 62, "band_gap_eV": 2.41, "band_gap_with_spin_orbit_eV": 2.41, "magnetic_order": "ferromagnetic"}, "notes_on_the_results": {"notes": ["The valence top is in the minority spin, and the conduction bottom in the other.", "Spin–orbit coupling doesn't change the gap in r²SCAN+U on this structure, and so is taken not to change HSE06's."]}, "run_times": {"this_property": ["HSE06 single point with band energies (10 atoms, 4×4×4 k-mesh, bands at 3 k-points, spin-polarised): 41 s on 16 vCPUs (AMD EPYC)."]}}